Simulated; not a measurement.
{"property": "core-level binding energies and their shifts (XPS)", "surface": "amorphous SiO₂ with 4.1 OH per nm²", "species": "hexyne (3-hexyne), adsorbed whole. No atom of it is within bonding distance of the surface, and it has no ordinary hydrogen bond.", "structure_from": "r²SCAN+rVV10 in our DFT code relaxed it, after a search with a learned potential. It's the lowest structure found in which the adsorbate stays whole, and its reactions, which may lead lower, weren't searched for. In that functional it lies at -0.88 eV from the clean slab and the free adsorbate.", "series": ["Core levels after adsorption of hexyne on hydroxylated amorphous oxides, changing the oxide", "Core levels after adsorption of hexyne on the metals, nitrides and oxides that meet in selective deposition, changing the surface", "Core levels after adsorption of hexyne on amorphous SiO₂, changing how the surface is ended"], "slab": "The slab was cut from a glass that the learned potential PET-MAD-S 1.6 quenched from the melt, and that r²SCAN+rVV10 relaxed to zero stress. Its lower part is held, and the cut bonds there are capped with H or OH. That potential chose which silanols to condense, and annealed the top, and r²SCAN+rVV10 then chose among several forms. Here its cell has 60 O, 29 Si, 22 H and 6 C in all, on 1.45 nm², which makes 0.69 of the added species per nm². This is one patch of 1.5 nm² of one glass, whose sites differ from each other and from other patches'. It has strained small rings, and hollows about 5 Å deep. The clean face is metastable, as a rearranged form of a slab of 101 atoms lies about 1.6 eV lower in r²SCAN+rVV10.", "definition": "A binding energy is the energy that takes one electron out of that atom's core shell, with the other electrons relaxed and the nuclei held, as in the main line of an X-ray photoelectron spectrum (XPS). It counts from the clean face's vacuum level, with the substrate's own lines held where they are on the clean face, as spectra are aligned in practice. A measured spectrum counts from the sample's Fermi level, and so lies several eV lower, so it's the distances between the lines here, the substrate's included, that compare with one. A shift is this line less the other, so that a positive one is a higher binding energy. Its initial-state part is the change in the depth of the shell's Kohn–Sham level without a hole, and its final-state part is the rest, which is negative where the hole is better screened. Satellites, multiplets and vibrations are left out.", "method": "Plane-wave PAW DFT in VASP 6.6.1, in r²SCAN, HSE06 and PBEsol, all on that one structure, with a cutoff of 450 eV, real-space projectors, Gaussian smearing of 0.05 eV, the Γ point, and the Coulomb kernel cut off across the vacuum. The PAW files are O, Si_GW, H and C. Each energy is the difference of two self-consistent total energies, with and without the hole (ΔSCF). The hole is spherical and has no spin, and the rest of the core is frozen. The runs have no spin. The electron leaves the slab. Our own classical correction turns the thin slab, with a hole in every cell, into a thick solid with one hole. It treats the hole as a charge in a layered dielectric (after Komsa and Pasquarello, Phys. Rev. Lett. 110, 095505, 2013), whose permittivity is the slab's own answer to a field in r²SCAN. With a hole the bands' fillings are held, with few or no empty bands, so VASP's warnings of too few bands and of their order are expected. The energy is minimised until a step gains under 3 meV, or for at most 16 steps (twice, if those still gain over 30), in PBEsol from the ground state's orbitals, and then in each other functional from the last one's. That aims at the state which grows out of the ground state, though where the hole pulls an empty level down, electrons can drift into it. Charges are Bader's, from critic2, and count the hole's own. They're only a rough guide to a shift, since a hole makes its atom's basin swell, and the border between two atoms of one element moves easily. So a species' gain of Bader electrons overstates what the hole draws from the slab, most of all where its atom is bonded to the surface. A bond here is a distance within about 0.4 Å of the sum of two covalent radii.", "scale": "The calculation gives only differences, so each functional is made to match one measured line of each element, which no shift depends on: C 1s at 290.84 eV in CH4 gas (as given by Wang and Chong, 2025); O 1s at 539.9 eV in H2O gas (as given by Ozaki et al., 2016); Si 2p3/2 at 107.1 eV in SiH4 gas (our estimate from the 107.3 eV that Ozaki et al., 2016 give for Si 2p, which we take for the doublet's centre).", "known_errors": "Our lab check was on OH, water and small molecules on oxides, half of them on TiO₂. r²SCAN missed 14 measured shifts between two lines of one element in one sample by 0.30 eV on average, or 11% of their mean size (HSE06 by 0.31 eV and PBEsol by 0.29 eV), and by 1.1 at most, and had the right sign in 14 of the 14 of 0.2 eV or more. It missed 4 distances between lines of unlike elements by 0.34 eV on average, or 0.16% (HSE06 by 0.26 eV and PBEsol by 0.53 eV), and by 0.5 at most. That met our own marks. It had no case like this one, with such a species on this sort of substrate, so these values' errors may be larger. On the molecules by which we chose the PAW files, r²SCAN's shifts differed on average from those of all-electron PySCF, whose whole core relaxes, by 0.05 eV for C (1%; 10 molecules; 0.03 eV in the final-state part alone), 0.03 eV for O (2%; 8 molecules; 0.05 eV in the final-state part alone) and 0.18 eV for Si (7%; 6 molecules; 0.11 eV in the final-state part alone). In tests on a few insulators and semiconductors, a line moved by 0.03 eV on average and 0.16 at most with the holes twice as far apart, at the same coverage (21 holes, in PBEsol); by 0.03 eV on average and 0.10 at most with a thicker slab (9 holes, in PBEsol); by 0.01 eV on average and 0.08 at most with a finer k-mesh (15 holes, in PBEsol); by 0.03 eV on average and 0.13 at most with a cutoff of 600 eV and exact projectors (9 holes, in r²SCAN). Between our thin slabs of one compound, the distance of the substrate's own lines from each other varies by up to about 0.4 eV (0.7 in SrTiO₃). No shift of a surface species from a free molecule was checked against measurements, and such a one also has the error of the face's vacuum level. The lines are for this coverage, and include the field of the species in the other cells. In three PBEsol tests outside metals, a quarter of the coverage moved a line by 0.14 to 0.37 eV, or 14 to 27% of the species' change to the vacuum level. A line also depends on its structure: bonds 0.02 Å shorter moved one molecule's Hf 4f by 0.22 eV.", "substrate": {"about": "Its own lines are of a hole on one atom near the clean slab's middle, which is only 5 Å under its outermost atoms, moved by their initial-state shifts to the mean of that element's atoms there.", "binding_energy_eV": {"Si 2p3/2": {"r²SCAN": 108.86, "HSE06": 108.91, "PBEsol": 108.59}, "O 1s": {"r²SCAN": 538.2, "HSE06": 538.17, "PBEsol": 538.16}}, "standard_deviation_of_those_atoms'_levels_in_r²SCAN_eV": {"Si": 0.18, "O": 0.16}, "electronic_permittivity_in_the_slab's_middle_in_r²SCAN": 2.3, "change_of_the_vacuum_level_from_the_clean_face's_in_r²SCAN_eV": -0.22}, "lines": [{"line": "C 1s", "atom": "C1", "which_is": "C in hexyne (which has no bond to the surface), bonded to 3 H and C", "atoms_like_it_with_itself": 2, "bond_lengths_ang": {"H": [1.09, 1.09, 1.09], "C": [1.53]}, "height_over_the_clean_face's_outermost_heavy_atom_ang": -0.7, "binding_energy_eV": {"r²SCAN": 290.27, "HSE06": 290.29, "PBEsol": 290.23}, "shifts": [{"from": "free hexyne's C bonded to 3 H and C", "eV": {"r²SCAN": -0.32, "HSE06": -0.32, "PBEsol": -0.38}, "initial-state_part_in_r²SCAN_eV": 0.43, "final-state_part_in_r²SCAN_eV": -0.75}], "in_r²SCAN": {"bader_charge_without_and_with_the_hole_e": [0.02, -1.07], "species'_gain_of_bader_electrons_with_the_hole": 0.04, "range_of_the_like_atoms'_initial-state_shifts_from_this_one_eV": [0.0, 0.16], "correction_for_the_hole's_images_already_included_eV": 2.33}}, {"line": "C 1s", "atom": "C2", "which_is": "C in hexyne (which has no bond to the surface), bonded to 2 H and 2 C", "atoms_like_it_with_itself": 2, "bond_lengths_ang": {"H": [1.09, 1.1], "C": [1.46, 1.53]}, "height_over_the_clean_face's_outermost_heavy_atom_ang": -0.6, "binding_energy_eV": {"r²SCAN": 291.14, "HSE06": 291.16, "PBEsol": 291.09}, "shifts": [{"from": "free hexyne's C bonded to 2 H and 2 C", "eV": {"r²SCAN": -0.14, "HSE06": -0.14, "PBEsol": -0.2}, "initial-state_part_in_r²SCAN_eV": 0.68, "final-state_part_in_r²SCAN_eV": -0.82}], "in_r²SCAN": {"bader_charge_without_and_with_the_hole_e": [0.13, -1.09], "species'_gain_of_bader_electrons_with_the_hole": 0.05, "range_of_the_like_atoms'_initial-state_shifts_from_this_one_eV": [0.0, 0.14], "correction_for_the_hole's_images_already_included_eV": 2.34}}, {"line": "C 1s", "atom": "C3", "which_is": "C in hexyne (which has no bond to the surface), bonded to 2 C", "atoms_like_it_with_itself": 2, "bond_lengths_ang": {"C": [1.21, 1.46]}, "height_over_the_clean_face's_outermost_heavy_atom_ang": 1.3, "binding_energy_eV": {"r²SCAN": 290.36, "HSE06": 290.48, "PBEsol": 290.46}, "shifts": [{"from": "free hexyne's C bonded to 2 C", "eV": {"r²SCAN": 0.56, "HSE06": 0.58, "PBEsol": 0.53}, "initial-state_part_in_r²SCAN_eV": 1.36, "final-state_part_in_r²SCAN_eV": -0.8}], "in_r²SCAN": {"bader_charge_without_and_with_the_hole_e": [null, -1.3], "species'_gain_of_bader_electrons_with_the_hole": 0.09, "correction_for_the_hole's_images_already_included_eV": 2.44}}], "agreement_of_the_functionals": {"shifts_whose_sign_they_agree_on": 3, "shifts_whose_sign_they_disagree_on": 0, "their_mean_span": "0.06 eV, or 17% of the shifts' mean size"}, "structure": {"about": "In Å, with z along the outward normal. The atoms with lines are numbered, and the rest of the species and the slab's nearest atoms follow.", "cell_ang": [[12.048, 0.0, 0.0], [-0.184, 12.041, 0.0], [0.0, 0.0, 24.0]], "atoms": ["C1 0.00 0.00 0.00", "C2 -1.18 -0.97 0.08", "C3 -2.94 -0.38 2.00", "C -5.20 -0.90 2.90", "C -3.89 -0.11 3.06", "C -2.15 -0.63 1.11", "H -5.69 -0.66 1.95", "H -5.89 -0.65 3.70", "H -5.02 -1.97 2.92", "H -3.43 -0.36 4.02", "H -4.10 0.96 3.09", "H -0.82 -1.99 0.27", "H -1.69 -1.01 -0.89", "H -0.34 1.02 -0.19", "H 0.66 -0.29 -0.82", "H 0.57 -0.01 0.93", "H -3.54 1.10 0.58", "H -3.77 -2.09 0.68", "O -1.36 -1.71 -3.29", "H -6.09 1.32 0.42", "H -7.84 0.10 0.56", "O -8.07 -0.84 0.68", "O -1.61 0.94 -2.86", "O -4.27 1.69 0.35", "O -4.03 -2.92 0.25", "Si -2.01 -0.31 -3.84", "O -7.00 1.50 0.14", "O -1.34 3.55 -1.79", "O -4.61 -1.79 -2.09", "O -0.36 -4.04 -2.23", "O -6.56 -2.63 -0.65", "Si -1.30 -3.35 -3.36", "O -8.22 -0.86 -1.98", "Si -2.13 2.49 -2.75", "O -9.10 -2.89 -0.55"]}, "run_times": ["the ground state of a slab in VASP, in PBEsol and then r²SCAN and then HSE06, with its answer to a field (117 atoms): 834 s on 16 vCPUs (AMD EPYC).", "a core hole of a slab in VASP, in PBEsol and then r²SCAN and then HSE06, 3 runs (117 atoms): 471 to 958 s each on 16 vCPUs (AMD EPYC)."]}